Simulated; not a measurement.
{"material": "amorphous SiO₂/largely crystalline HfO₂ with an oxide layer of 75% Mg and 25% V", "family": "dipole layers between amorphous silica and largely crystalline hafnia", "design": {"dopant": "V", "codopant": "Mg", "share": 75}, "added_cations_1e14_per_cm2": {"Mg": 5.44, "V": 1.81}, "method": "Learned potentials made this structure. NEP89 quenched the two films, and PET-MAD relaxed them, and then, with every mass set to 25 u, melted the middle of the stack at 5000 K, held it at 3200 K for 4.5 ps, cooled it to 1400 K in 9 ps and then to 100 K, and relaxed it. r²SCAN at 500 eV (PAW, Γ point, dipole correction) then relaxed it for up to 12 steps, towards 0.12 eV/Å. Atoms tagged 0 stayed where the potentials put them, and those tagged 2 moved as one body. The undoped stacks' and crystalline oxides' values were calculated beforehand in the DFT code, with the same PAW files. A threshold shift is the vacuum step of a blank, which is the same stack with a layer of HfO₂, less this stack's.", "check_against_measurements": "This method missed its check: for six elements, differences between mean shifts were 0.32 V off, where 0.25 was allowed and predicting no change gives 0.44. That supports a large change's direction, and not its size. The other quantities are unchecked. No measured shift was compared for V.", "limits": "There is no silicon channel, gate metal or fixed charge, and the layer was put at the interface by hand. The potentials have no explicit long-range electrostatics. PET-MAD's energies favour large dipoles more than r²SCAN's do, so it probably exaggerates differences between layers. The slab's free faces can set its gap. The melt's height is fixed by an assumed volume for each oxide, which the added thickness mostly repeats.", "note": "This is one small glass. Its step scatters from glass to glass by 0.6 to 1.2 V, depending on the layer, so only the mean of many is a prediction. A state's shares are as the DFT code divides it among the atoms, and another division would give other shares.", "zero_of_the_shifts": "The blank only adds HfO₂ to HfO₂, which should shift nothing, yet its vacuum step lies 0.26 ± 0.05 V from that of the stack with no layer, for an unknown cause. So the zero of these shifts is unsure by about that much, and those from the blank were mostly more negative than the measured ones.", "threshold_shift_of_all_cells_V": {"mean": -0.298, "standard_error": 0.081, "cells": 127, "mean_from_the_stack_with_no_layer": -0.029}, "r2SCAN": {"vacuum_step_hafnia_less_silica_eV": 0.545, "slab_gap_eV": 1.967, "highest_filled_state_shares": {"O": 0.94, "Si": 0.0, "Hf": 0.04, "Mg": 0.02, "V": 0.0}, "lowest_empty_state_shares": {"O": 0.29, "Si": 0.01, "Hf": 0.02, "Mg": 0.0, "V": 0.68}, "threshold_shift_V": -2.094, "largest_force_left_eV_per_angstrom": 0.052, "dopants": {"Mg": {"effective_coordination_number": 4.21, "oxygen_bond_angstrom": 2.056, "share_of_its_oxygens_on_Si": 0.28, "share_of_its_oxygens_on_Hf": 0.56}, "V": {"effective_coordination_number": 3.86, "oxygen_bond_angstrom": 1.705, "share_of_its_oxygens_on_Si": 0.38, "share_of_its_oxygens_on_Hf": 0.25}}, "Si_O_Si_bridges": 44, "oxygens_on_one_Si": 7, "O_O_bonds": 0}, "structure_from_the_learned_potentials": {"cell_angstrom": [10.5, 10.5, 29.0], "elements": "O O Si O O O O O O O Si O O O Si Si O O Si Si O O Si Si O O Si O Si Si O Si Si Si Si Si O Si Si O Si O Si O O O O O Si O O O O O O Si O O O O O O O Si O O Si O O O O O Hf O O Hf O O O O O Hf Hf Hf O Hf O O O O Hf O O O Hf O O Hf Hf O O O O O O O Hf O O O Hf Hf Hf O O O O O O O O Hf O O O Hf Hf Hf O Hf O Hf O O Hf O O O O Hf Hf Hf O O O O O O O Mg O O Mg Mg Mg Mg Mg O V V O O O", "tags": "0101110100101101000010010111110001110000000001010000111101111101111110002112122122111122222122111122112112122111211221212211211212222112112212211111111111111111111", "positions_angstrom": [[8.918, 8.432, 8.659], [3.06, 10.1, 12.643], [9.775, 1.052, 7.425], [7.97, 10.327, 10.349], [9.743, 8.457, 11.022], [4.31, 2.749, 13.858], [4.837, 8.443, 8.257], [8.91, 6.596, 16.113], [6.283, 1.078, 8.873], [0.777, 1.049, 6.838], [6.691, 8.116, 12.637], [5.702, 6.305, 5.828], [0.757, 0.307, 11.436], [5.07, 6.468, 10.224], [7.134, 6.383, 6.7], [1.36, 9.911, 12.687], [3.78, 4.45, 5.573], [2.109, 9.531, 5.713], [1.842, 8.138, 6.554], [5.511, 2.351, 8.227], [6.697, 9.207, 13.751], [2.535, 3.349, 7.527], [4.111, 5.93, 6.224], [8.575, 3.391, 10.717], [6.579, 3.515, 8.004], [1.169, 8.283, 12.527], [0.377, 1.434, 10.317], [2.864, 6.463, 11.579], [0.008, 7.351, 11.881], [8.441, 8.794, 10.178], [4.159, 5.885, 7.848], [8.142, 3.76, 7.726], [2.794, 3.078, 9.096], [1.67, 4.175, 14.1], [1.833, 5.261, 11.186], [8.327, 5.526, 13.092], [8.94, 2.442, 7.126], [2.239, 0.499, 6.411], [9.228, 8.556, 7.068], [8.087, 7.658, 6.299], [5.133, 6.892, 8.691], [8.111, 5.044, 6.701], [3.501, 2.99, 6.262], [4.367, 2.756, 9.296], [4.866, 2.257, 6.753], [9.991, 2.624, 11.018], [2.849, 6.98, 5.905], [4.94, 5.341, 12.635], [3.508, 9.333, 8.586], [3.264, 0.193, 7.692], [6.653, 6.576, 8.243], [2.259, 8.384, 8.123], [7.26, 8.073, 11.095], [0.508, 6.141, 10.903], [1.634, 4.315, 12.478], [4.239, 9.726, 11.605], [0.204, 7.961, 6.611], [2.398, 4.428, 9.937], [7.342, 2.3, 10.909], [4.91, 8.13, 12.155], [5.519, 0.207, 11.351], [0.691, 10.277, 14.095], [8.663, 4.085, 9.237], [6.749, 0.861, 10.42], [3.507, 9.526, 10.182], [8.319, 4.595, 11.767], [4.437, 6.519, 11.678], [1.805, 1.944, 9.711], [9.57, 6.603, 12.979], [9.102, 10.183, 6.816], [2.8, 1.732, 5.48], [9.939, 0.973, 9.045], [10.457, 8.091, 23.093], [5.22, 7.994, 19.549], [8.675, 2.756, 19.401], [6.957, 2.843, 23.096], [10.319, 10.167, 17.654], [1.71, 4.136, 23.467], [3.457, 1.368, 21.706], [5.317, 0.028, 19.845], [10.455, 9.342, 21.51], [3.457, 2.842, 23.094], [5.241, 1.182, 17.94], [10.413, 9.121, 19.431], [8.747, 0.043, 19.79], [8.581, 6.656, 18.357], [8.707, 1.697, 23.52], [3.457, 6.619, 21.708], [6.958, 6.618, 21.708], [8.705, 9.386, 23.468], [8.707, 5.506, 21.995], [3.018, 4.948, 14.662], [10.458, 6.62, 21.704], [1.706, 1.695, 23.518], [1.817, 1.24, 18.177], [6.973, 5.306, 17.715], [1.57, 0.026, 19.836], [0.019, 3.764, 19.364], [3.457, 8.092, 23.095], [5.207, 1.696, 23.519], [1.756, 8.02, 19.739], [8.131, 4.663, 14.419], [10.456, 1.369, 21.707], [1.824, 2.79, 19.622], [0.393, 4.993, 14.719], [5.208, 6.946, 23.52], [5.173, 6.712, 17.94], [6.956, 9.341, 21.511], [10.456, 4.093, 21.513], [1.772, 0.665, 16.232], [6.986, 9.235, 19.419], [8.73, 1.281, 17.881], [6.958, 8.091, 23.095], [8.672, 8.015, 19.845], [1.621, 5.28, 19.822], [5.203, 4.136, 23.468], [8.704, 4.138, 23.47], [3.49, 5.332, 17.894], [6.957, 1.369, 21.708], [6.941, 2.565, 17.529], [8.709, 6.945, 23.52], [5.207, 0.255, 21.995], [7.063, 7.832, 17.948], [5.241, 2.715, 19.433], [3.457, 4.092, 21.51], [3.566, 3.87, 19.288], [6.918, 3.882, 19.24], [1.706, 0.256, 21.992], [5.268, 5.242, 19.793], [5.207, 5.506, 21.995], [5.206, 9.386, 23.468], [8.706, 0.257, 21.995], [6.957, 4.091, 21.512], [6.999, 10.484, 17.78], [3.517, 9.108, 19.456], [1.705, 9.386, 23.466], [0.08, 2.334, 17.892], [8.785, 5.223, 19.772], [3.457, 9.34, 21.51], [10.457, 2.842, 23.096], [1.846, 6.617, 18.308], [1.706, 5.506, 21.995], [1.706, 6.946, 23.52], [0.286, 5.094, 17.491], [7.062, 6.637, 13.246], [3.453, 2.488, 17.578], [1.643, 2.679, 14.591], [3.516, 0.022, 18.121], [5.76, 4.384, 15.298], [7.498, 3.11, 15.652], [5.017, 0.63, 15.976], [8.908, 1.737, 15.876], [0.912, 9.43, 16.004], [0.242, 1.488, 15.195], [5.877, 9.358, 15.597], [3.338, 1.643, 15.492], [6.944, 6.08, 15.508], [3.388, 7.833, 17.808], [4.571, 4.332, 14.116], [0.025, 6.057, 16.046], [5.541, 7.363, 16.029], [10.428, 7.48, 18.142], [1.155, 7.319, 15.985]]}, "structure_after_r2SCAN": {"cell_angstrom": [10.5, 10.5, 29.0], "elements": "O O Si O O O O O O O Si O O O Si Si O O Si Si O O Si Si O O Si O Si Si O Si Si Si Si Si O Si Si O Si O Si O O O O O Si O O O O O O Si O O O O O O O Si O O Si O O O O O Hf O O Hf O O O O O Hf Hf Hf O Hf O O O O Hf O O O Hf O O Hf Hf O O O O O O O Hf O O O Hf Hf Hf O O O O O O O O Hf O O O Hf Hf Hf O Hf O Hf O O Hf O O O O Hf Hf Hf O O O O O O O Mg O O Mg Mg Mg Mg Mg O V V O O O", "tags": "0101110100101101000010010111110001110000000001010000111101111101111110002112122122111122222122111122112112122111211221212211211212222112112212211111111111111111111", "positions_angstrom": [[8.918, 8.432, 8.659], [3.161, 10.24, 12.617], [9.775, 1.052, 7.425], [8.015, 10.397, 10.338], [9.763, 8.556, 11.022], [4.766, 2.902, 13.586], [4.837, 8.443, 8.257], [9.433, 6.977, 15.686], [6.283, 1.078, 8.873], [0.777, 1.049, 6.838], [6.868, 8.255, 12.553], [5.702, 6.305, 5.828], [0.808, 0.365, 11.414], [5.062, 6.538, 10.214], [7.134, 6.383, 6.7], [1.477, 9.999, 12.644], [3.78, 4.45, 5.573], [2.109, 9.531, 5.713], [1.842, 8.138, 6.554], [5.511, 2.351, 8.227], [7.012, 9.476, 13.495], [2.535, 3.349, 7.527], [4.111, 5.93, 6.224], [8.591, 3.429, 10.721], [6.579, 3.515, 8.004], [1.361, 8.397, 12.334], [0.372, 1.465, 10.315], [2.998, 6.44, 11.683], [0.202, 7.467, 11.712], [8.469, 8.861, 10.154], [4.159, 5.885, 7.848], [8.142, 3.76, 7.726], [2.794, 3.078, 9.096], [1.906, 4.154, 13.856], [1.944, 5.361, 11.067], [8.574, 5.66, 12.975], [8.94, 2.442, 7.126], [2.239, 0.499, 6.411], [9.228, 8.556, 7.068], [8.087, 7.658, 6.299], [5.133, 6.892, 8.691], [8.111, 5.044, 6.701], [3.501, 2.99, 6.262], [4.367, 2.756, 9.296], [4.866, 2.257, 6.753], [9.984, 2.637, 11.015], [2.849, 6.98, 5.905], [5.298, 5.539, 12.586], [3.508, 9.333, 8.586], [3.264, 0.193, 7.692], [6.653, 6.576, 8.243], [2.259, 8.384, 8.123], [7.256, 8.117, 10.956], [0.736, 6.355, 10.642], [1.597, 4.37, 12.273], [4.312, 9.791, 11.588], [0.204, 7.961, 6.611], [2.488, 4.499, 9.835], [7.344, 2.365, 10.907], [5.016, 8.243, 12.161], [5.553, 0.292, 11.324], [0.812, 10.289, 14.054], [8.663, 4.085, 9.237], [6.784, 0.917, 10.42], [3.548, 9.538, 10.181], [8.392, 4.695, 11.691], [4.559, 6.632, 11.71], [1.783, 1.989, 9.696], [9.909, 6.591, 12.82], [9.102, 10.183, 6.816], [2.8, 1.732, 5.48], [9.939, 0.973, 9.045], [11.032, 8.658, 22.701], [5.766, 8.542, 19.169], [9.242, 3.291, 19.071], [7.531, 3.41, 22.703], [10.697, 10.722, 17.295], [2.284, 4.703, 23.075], [4.031, 1.934, 21.314], [5.917, 0.573, 19.467], [11.03, 9.909, 21.117], [4.031, 3.408, 22.701], [5.793, 1.692, 17.631], [10.958, 9.681, 19.049], [9.28, 0.576, 19.438], [9.194, 7.174, 17.923], [9.282, 2.264, 23.127], [4.031, 7.185, 21.315], [7.532, 7.184, 21.315], [9.28, 9.953, 23.075], [9.282, 6.072, 21.602], [3.242, 4.975, 14.36], [11.032, 7.187, 21.311], [2.28, 2.262, 23.125], [2.389, 1.754, 17.783], [7.545, 5.803, 17.361], [2.123, 0.55, 19.425], [0.561, 4.263, 19.007], [4.032, 8.659, 22.702], [5.781, 2.262, 23.127], [2.26, 8.518, 19.336], [8.41, 4.835, 14.312], [11.031, 1.936, 21.315], [2.368, 3.302, 19.25], [0.667, 4.886, 14.631], [5.782, 7.512, 23.127], [5.688, 7.194, 17.635], [7.53, 9.908, 21.119], [11.03, 4.66, 21.121], [2.3, 0.799, 15.97], [7.545, 9.725, 19.043], [9.258, 1.776, 17.58], [7.533, 8.657, 22.702], [9.293, 8.521, 19.408], [2.188, 5.804, 19.427], [5.777, 4.703, 23.076], [9.278, 4.704, 23.077], [4.01, 5.831, 17.511], [7.532, 1.935, 21.315], [7.475, 3.042, 17.255], [9.284, 7.512, 23.127], [5.781, 0.822, 21.602], [7.636, 8.323, 17.554], [5.763, 3.264, 19.081], [4.031, 4.659, 21.117], [4.086, 4.39, 18.924], [7.477, 4.413, 18.903], [2.28, 0.823, 21.6], [5.825, 5.795, 19.392], [5.781, 6.073, 21.603], [5.78, 9.953, 23.075], [9.28, 0.824, 21.602], [7.531, 4.658, 21.119], [7.534, 10.942, 17.404], [4.031, 9.608, 19.083], [2.279, 9.953, 23.073], [0.633, 2.84, 17.471], [9.337, 5.781, 19.386], [4.031, 9.907, 21.118], [11.031, 3.408, 22.703], [2.361, 7.115, 17.899], [2.28, 6.073, 21.603], [2.28, 7.512, 23.127], [0.657, 5.637, 17.283], [7.404, 6.847, 13.169], [3.981, 2.956, 17.182], [2.024, 2.624, 14.189], [4.098, 0.534, 17.786], [6.023, 4.606, 15.195], [7.802, 3.242, 15.32], [5.636, 1.059, 15.647], [9.304, 2.029, 15.551], [1.23, 9.555, 15.928], [0.63, 1.57, 15.065], [6.522, 9.742, 15.453], [3.837, 1.714, 15.099], [7.36, 6.286, 15.368], [3.907, 8.334, 17.433], [4.884, 4.473, 13.989], [0.482, 6.275, 15.655], [6.052, 7.715, 15.713], [11.038, 8.196, 17.527], [1.72, 7.396, 15.482]]}, "run_times": ["melt and quench of 2 cells with the learned potential PET-MAD, 64 runs (163 atoms): 3,228 to 6,364 s each on 4 vCPUs (AMD EPYC, Intel Xeon).", "r²SCAN relaxation, 128 runs (163 atoms): 107 to 753 s each on 16 vCPUs (AMD EPYC, Intel Xeon).", "HSE06 single point, 4 runs (163 atoms): 547 to 902 s each on 16 vCPUs (AMD EPYC, Intel Xeon)."]}